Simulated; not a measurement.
{"formula": "K3U2VTe6", "space_group": "C2/m", "property": "Bader charges", "method": {"name": "r²SCAN+rVV10, with Bader's analysis of the density", "program": "our DFT code", "known_error": "In our tests on over 100 crystals, our DFT code's and VASP's mean charges of an element differed by 0.01 e in the median, and by about 0.3 e at most, in perchlorates, where our DFT code's match a calculation with all the electrons."}, "notes": ["A Bader charge is not an oxidation state: in a salt it's usually smaller, and in an alloy it also counts how the atoms share the space.", "Our own script averages the atoms' charges, and gives any maximum of the density on a bond between two like atoms of a non-metal or metalloid to those atoms.", "The values leave out spin–orbit coupling.", "The remaining notes are on the crystal's structure and ground state.", "A partly filled 5f shell has several states in r²SCAN, and a calculation can end in one that is up to 0.1 eV per atom above the lowest, with another gap and another ranking of the magnetic orders.", "The ground state's moments on uranium are the spins alone, without the orbital moments that spin–orbit coupling brings. The real moments on uranium, and their order, may be quite different, or they may vanish.", "The ground state's two gaps alone don't show whether spin–orbit coupling has inverted the bands.", "r²SCAN+rVV10 can choose the wrong magnetic order, or give one to a crystal that really has none."], "caution": "The crystal's structure or ground state is in some doubt; see the notes after the results.", "structure": {"cell": {"a": 7.725, "b": 13.135, "c": 8.504, "beta": 107.42}, "sites": [["K", "2a", 0, 0, 0], ["K", "4g", 0, 0.3284, 0], ["U", "4h", 0, 0.1674, 0.5], ["V", "2d", 0, 0.5, 0.5], ["Te", "4i", 0.2517, 0, 0.7071], ["Te", "8j", 0.2264, 0.342, 0.708]], "relaxed_in": "r²SCAN+rVV10", "starting_structure": "a calculated one from the Alexandria database"}, "values": {"mean_charges_e": {"K": 0.79, "U": 1.75, "V": 1.14, "Te": -1.17}, "mean_basin_volumes_Å3": {"K": 22.3, "U": 23.6, "V": 14.6, "Te": 47.1}}, "ground_state": {"method": "r²SCAN+rVV10", "program": "our DFT code", "energy_above_hull_meV_per_atom": 11, "magnetic_order": "ferromagnetic", "kind_of_order_is_decided_in_this_method": false}, "notes_on_the_results": {"notes": ["The remaining notes are on the crystal's structure and ground state.", "The magnetic order is undecided, since the lowest states are too close to rank with confidence.", "Calculated moments can open a gap as narrow as this crystal's in one that is really a metal, as r²SCAN's do in TaSe₂, though a real gap may also be wider."]}, "run_times": {"this_property": ["Our DFT code, r²SCAN+rVV10 single point with Bader charges (12 atoms, 100 k-points, spin-polarised): 8.6 min on 16 vCPUs (Intel Xeon)."]}}